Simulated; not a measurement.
{"what": "Modifying a surface, as before an etch: added HF, on bare monoclinic HfO₂(-111)", "coverage": "2 HF molecules in the cell, which is 1.5 per nm², or 2/3 for each (1×1) cell of the unreconstructed face", "series": "The coverage changes, through 1, 2, 4, 7, 9 and 14 in the cell.", "method": "Plane-wave PAW DFT in our DFT code, with a smooth cutoff centred on 570 eV, a Γ-centred 2×2 mesh, a dipole correction, and Gaussian smearing of 0.02 eV, extrapolated to zero. Slabs and gases were relaxed in r²SCAN+rVV10. RPBE, rev-vdW-DF2 and HSE06 are single points on the r²SCAN+rVV10 structures and lattice, and of those only rev-vdW-DF2 has dispersion. The cell keeps the untreated lattice, so a modified layer can be strained. Energies have no zero-point, thermal or spin–orbit terms, and none is a barrier. Each slab's energy had a search for lower electronic states, spin-polarised ones included (a lighter one in HSE06). Each gas is the lowest of a few shapes, in each functional's own lowest spin, which needn't be the measured ground state.", "starting_surface": "Hf₃₆O₇₂, over 131.0 Å². The slab was cut from the bulk crystal, with 3 trilayers, of which the lowest is held. Its back is bare and relaxed.", "search": "Basin hopping with short anneals, on the learned potentials PET-MAD-XS and PET-MAD-S (1.6), which have no spin, tried 4,560 structures, with the added atoms on the surface, in its bonds and beneath it. The lowest structures on like materials and with other added elements were also tried here, first on a learned potential. The surface's own atoms could move, but none was added or lost. A structure didn't count if a molecule had come off (but for a hydride that hydrogen bonds hold), if two like added atoms had bonded, if one lay among the held atoms, or if it stood over 6 Å above the starting top. DFT calculated 16 of them and relaxed 15, with PET-MAD-S choosing the optimiser's steps. The lowest in this cell needn't be the real surface's form, nor one that it can reach.", "known_errors": "This surface's values haven't been checked against measurements. On elemental metals, r²SCAN+rVV10 overbound 14 measured adatoms by a mean 12% of their bonds (0.41 eV), and RPBE erred by 5%. Against nine measured enthalpies of reactions among main-group gases, the bare electronic energies were off by a mean 2% (0.16 eV) in r²SCAN+rVV10, 8% in RPBE, 5% in rev-vdW-DF2 and 2% in HSE06. Against four of tungsten's fluorides, which also lack spin–orbit coupling, r²SCAN+rVV10 overbound by a mean 7% (0.9 eV). Removal energies haven't been checked against measurements, and aren't etch rates. They can jump by several eV between coverages, with how well the hole heals. Of about 1,600 whose remaining atoms another calculation also reached, a fifth were over 10% lower with the rest in its lowest known form. RPBE's removal energies can be far below the others'. In one test each on Si, TiN and HfO₂, relaxing the slabs in RPBE at its own volume raised them by 1, 5 and 19% (up to 0.65 eV), which closed under a fifth of that difference. A second search, twice as hard and from another seed, ended over 0.05 eV a cell above or below the first in 3 of 78 plain overlayers, and in 33 of 76 rebuilt layers. Those 33 differed by a median 3% of the mean reaction energy (0.04 eV), and four by over 10%. On the same structures and one k-point, VASP differed from our DFT code by a mean 0.7% in both 173 reaction energies (0.01 eV) and 100 removal energies (0.03 eV).", "lowest_structure_in_r²SCAN+rVV10": "The added atoms lie on the surface, and break none of its back bonds. Still whole: 0 of the 2 HF.", "reaction_energies_eV (negative is downhill)": [{"reaction": "HF(g) → HF(surface, split or whole)", "mean_from_the_starting_surface": {"r²SCAN+rVV10": -2.22, "RPBE": -1.44, "rev-vdW-DF2": -1.94, "HSE06": -1.88}, "methods_on_its_sign": "they agree", "mean_from_1_to_2_in_the_cell": {"r²SCAN+rVV10": -2.2, "RPBE": -1.48, "rev-vdW-DF2": -1.93, "HSE06": -1.9}}], "taking_off_an_atom": {"about": "The energy to take one atom of the surface into the gas, alone or with ligands from within 5 Å. PET-MAD-S ranked up to 12 unlike atoms that have enough within that reach, mostly with only their own and the nearest others, and DFT relaxed what the easiest of those left behind. That had no further search, so each value is an upper bound on its reaction's energy in this cell. A lone atom was taken from a modified site. Bonds and moves are net changes, since a like atom can drop into the hole. Only these products were tried.", "from_this_surface": [{"leaves_as": "H₂O(g)", "its_unpaired_electrons_in_r²SCAN+rVV10": 0, "energy_eV": {"r²SCAN+rVV10": 2.42, "RPBE": 1.58, "rev-vdW-DF2": 2.18, "HSE06": 2.12}, "methods_on_the_sign": "they agree", "bonds_cut": {"Hf–O": 3, "O–H": 2}, "net_bonds_gained_by_the_rest": {"Hf–F": 2}, "its_ligands": "It had none of its 2 ligands, and took 2 from other atoms.", "atoms_tried": 3, "largest_move_of_the_rest_Å": 2.24, "with_the_rest_in_its_lowest_known_form": {"about": "Another calculation reached a lower structure of the remaining atoms, as the surface with O replaced by 2 F (1 in the cell). Getting there from this one may take several hops, which weren't calculated.", "energy_eV": {"r²SCAN+rVV10": 1.74, "RPBE": 0.95, "rev-vdW-DF2": 1.51, "HSE06": 1.44}}}]}, "the_modified_layer": {"about": "All in r²SCAN+rVV10, as means over each group. For the surface's own atoms, two numbers are the values before and after the modification. Bonds are judged by distance. A back bond joins two of the starting surface's atoms, other than H and terminal groups, and counts as broken once it's 25% longer or another atom has gone into it. ICOHP (more negative for a stronger covalent bond, and not a bond energy) and the bond order ICOBI come from our DFT code's own, still provisional projection, and compare only between bonds of the same elements. Bader's charges are left out where their basins are in doubt. Löwdin's depend on the projection, and show only trends.", "added_atoms": [{"atoms": "2 F, bonded to 1 Hf", "height_over_those_Å": 1.75, "Bader_charge_e": -0.77, "Löwdin_charge_e": -0.5, "F–Hf": {"length_Å": 2.003, "range_Å": [1.97, 2.04], "ICOHP_eV": -5.64, "ICOBI": 0.62}}, {"atoms": "2 H, bonded to 1 O", "height_over_those_Å": 0.54, "Bader_charge_e": 0.6, "Löwdin_charge_e": 0.41, "H–O": {"length_Å": 0.967, "ICOHP_eV": -9.29, "ICOBI": 0.78}}], "lowest_and_highest_added_atom_over_the_starting_top_Å": [0.26, 0.72], "mean_distance_to_the_nearest_like_added_atom_Å": {"F": 5.87, "H": 5.86}, "the_surface's_atoms": [{"atoms": "2 Hf, bonded to 1 F of the added atoms", "rise_Å": 0.16, "Bader_charge_e": [2.69, 2.74], "change_of_Löwdin_charge_e": 0.03, "back_bonds_an_atom": {"before": 6.0, "kept": 6.0}, "kept_back_bonds": {"to": "O", "length_Å": [2.098, 2.166], "ICOHP_eV": [-4.89, -4.18], "ICOBI": [0.603, 0.5]}}, {"atoms": "2 O, bonded to 1 H of the added atoms", "rise_Å": 0.1, "Bader_charge_e": [-1.25, -1.29], "change_of_Löwdin_charge_e": -0.06, "back_bonds_an_atom": {"before": 2.0, "kept": 2.0}, "kept_back_bonds": {"to": "Hf", "length_Å": [1.968, 2.172], "ICOHP_eV": [-7.0, -4.23], "ICOBI": [0.949, 0.509]}}], "broken_back_bonds_in_the_cell": 0}, "levels_eV": {"about": "The edges are the highest filled and lowest empty levels on the mesh, from the vacuum over the top face. The whole slab's are often states of its untreated back. They are a thin slab's, which may be surface states, and aren't the bulk's ionisation energy or electron affinity.", "edges": {"r²SCAN+rVV10": {"before": {"whole_slab": [-6.84, -2.36]}, "after": {"whole_slab": [-6.83, -2.34]}}, "HSE06": {"before": {"whole_slab": [-7.53, -1.91]}, "after": {"whole_slab": [-7.52, -1.9]}}}, "rise_of_the_vacuum_level_over_the_held_atoms'_potential": {"r²SCAN+rVV10": -0.02, "RPBE": -0.01, "rev-vdW-DF2": -0.03, "HSE06": -0.01}}, "other_structures": {"others_that_r²SCAN+rVV10_relaxed_to_within_0.01_to_0.2_eV_a_cell": 6, "some_with_other_sites_or_bonds (which needn't be the next lowest)": [{"r²SCAN+rVV10_energy_above_this_one_eV_a_cell": 0.2, "added_atoms": "2 F bonded to 1 Hf; 2 H bonded to 1 O. Broken bonds of the surface's own: 1."}]}, "structure": {"about": "Relaxed in r²SCAN+rVV10, in Cartesian Å, and without its 63 deepest atoms.", "cell": [[11.87, 0.0, 0.0], [-4.945, 11.033, 0.0], [0.0, 0.0, 28.0]], "added": ["H 0.77 9.25 11.49", "F 1.79 5.26 11.43", "H 0.93 3.40 11.33", "F 8.16 3.24 11.03"], "others": ["O 1.01 9.96 10.88", "O 0.42 2.72 10.86", "O 6.61 6.22 10.77", "O 3.95 9.02 10.31", "O -2.30 5.40 10.31", "O 3.26 1.68 10.28", "O -1.70 9.07 10.24", "O 9.69 1.50 10.08", "O 4.07 5.25 10.05", "O 5.73 1.49 9.92", "O 6.42 8.84 9.91", "Hf 5.13 7.13 9.86", "Hf -1.33 3.50 9.84", "Hf -0.59 10.90 9.81", "O 0.88 7.50 9.73", "O 0.29 0.14 9.67", "Hf 5.18 10.58 9.61", "Hf 4.50 3.26 9.55", "Hf -1.11 6.88 9.55", "Hf 2.00 5.65 9.52", "O -0.01 5.10 9.51", "Hf 7.65 2.05 9.45", "Hf 7.69 5.44 9.35", "Hf -3.58 9.36 9.34", "Hf 2.18 9.07 9.24", "Hf 1.47 1.75 9.22", "O 6.43 3.83 9.19", "O 8.02 0.00 8.88", "O 2.42 3.69 8.85", "O -3.13 7.38 8.84", "O 3.18 7.25 8.66", "O -2.35 10.96 8.59", "O 8.91 3.56 8.57", "O -0.27 2.63 8.33", "O 0.43 10.09 8.32", "O 6.10 6.53 8.26", "O 5.18 10.25 7.65", "O 4.44 2.81 7.61", "O -1.07 6.64 7.58", "O -3.99 9.30 7.29", "O 7.23 1.92 7.28", "O 1.63 5.61 7.24", "O 2.43 9.17 7.09", "O 1.76 1.84 7.06", "O 8.05 5.52 7.03"]}, "run_times": ["r²SCAN+rVV10 relaxation of the starting surface in our DFT code, with other functionals' single points (108 atoms): 774 s on 16 vCPUs (AMD EPYC).", "r²SCAN+rVV10 relaxations of a gas in our DFT code, with other functionals' single points, 2 runs (2 to 3 atoms): 800 to 1,851 s each on 8 vCPUs (AMD EPYC).", "relaxations with the treatment undone, on the learned potential PET-MAD-S (1.6): 40 s on 16 vCPUs (AMD EPYC 9755).", "HSE06 single points in our DFT code, from r²SCAN+rVV10's states, 2 runs (108 to 112 atoms): 64 to 93 s each on one H200.", "basin hopping on the learned potentials PET-MAD-XS and PET-MAD-S (1.6), 2 runs (112 atoms): 1,240 to 2,233 s each on 16 vCPUs (AMD EPYC).", "r²SCAN+rVV10 relaxations of a coverage's candidates in our DFT code, with other functionals' single points (112 atoms): 5,274 s on 16 vCPUs (Intel Xeon).", "relaxations with a learned potential, and not DFT, 2 runs (112 atoms): 2 s each on one shared H100.", "r²SCAN+rVV10 relaxations of the surfaces that products leave behind, in our DFT code, with other functionals' single points (109 atoms): 1,429 s on 16 vCPUs (Intel Xeon)."]}